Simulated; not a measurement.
{"material": "amorphous SiO₂/largely crystalline HfO₂ with an oxide layer of 75% Ca and 25% Li", "family": "dipole layers between amorphous silica and largely crystalline hafnia", "design": {"dopant": "Ca", "codopant": "Li", "share": 25}, "added_cations_1e14_per_cm2": {"Ca": 5.44, "Li": 1.81}, "method": "Learned potentials made this structure. NEP89 quenched the two films, and PET-MAD relaxed them, and then, with every mass set to 25 u, melted the middle of the stack at 5000 K, held it at 3200 K for 4.5 ps, cooled it to 1400 K in 9 ps and then to 100 K, and relaxed it. r²SCAN at 500 eV (PAW, Γ point, dipole correction) then relaxed it for up to 12 steps, towards 0.12 eV/Å. Atoms tagged 0 stayed where the potentials put them, and those tagged 2 moved as one body. The undoped stacks' and crystalline oxides' values were calculated beforehand in the DFT code, with the same PAW files. A threshold shift is the vacuum step of a blank, which is the same stack with a layer of HfO₂, less this stack's.", "check_against_measurements": "This method missed its check: for six elements, differences between mean shifts were 0.32 V off, where 0.25 was allowed and predicting no change gives 0.44. That supports a large change's direction, and not its size. The other quantities are unchecked. No measured shift was compared for Ca. No measured shift was compared for Li.", "limits": "There is no silicon channel, gate metal or fixed charge, and the layer was put at the interface by hand. The potentials have no explicit long-range electrostatics. PET-MAD's energies favour large dipoles more than r²SCAN's do, so it probably exaggerates differences between layers. The slab's free faces can set its gap. The melt's height is fixed by an assumed volume for each oxide, which the added thickness mostly repeats.", "note": "This is one small glass. Its step scatters from glass to glass by 0.6 to 1.2 V, depending on the layer, so only the mean of many is a prediction. A state's shares are as the DFT code divides it among the atoms, and another division would give other shares.", "zero_of_the_shifts": "The blank only adds HfO₂ to HfO₂, which should shift nothing, yet its vacuum step lies 0.26 ± 0.05 V from that of the stack with no layer, for an unknown cause. So the zero of these shifts is unsure by about that much, and those from the blank were mostly more negative than the measured ones.", "threshold_shift_of_all_cells_V": {"mean": -0.834, "standard_error": 0.082, "cells": 124, "mean_from_the_stack_with_no_layer": -0.563}, "r2SCAN": {"vacuum_step_hafnia_less_silica_eV": -1.32, "slab_gap_eV": 3.894, "highest_filled_state_shares": {"O": 0.94, "Si": 0.04, "Hf": 0.0, "Ca": 0.01, "Li": 0.0}, "lowest_empty_state_shares": {"O": 0.39, "Si": 0.0, "Hf": 0.61, "Ca": 0.0, "Li": 0.0}, "threshold_shift_V": -0.37, "largest_force_left_eV_per_angstrom": 0.08, "dopants": {"Ca": {"effective_coordination_number": 4.38, "oxygen_bond_angstrom": 2.309, "share_of_its_oxygens_on_Si": 0.52, "share_of_its_oxygens_on_Hf": 0.6}, "Li": {"effective_coordination_number": 3.21, "oxygen_bond_angstrom": 1.888, "share_of_its_oxygens_on_Si": 0.8, "share_of_its_oxygens_on_Hf": 0.2}}, "Si_O_Si_bridges": 43, "oxygens_on_one_Si": 10, "O_O_bonds": 0}, "structure_from_the_learned_potentials": {"cell_angstrom": [10.5, 10.5, 28.0], "elements": "O O O O O O O O O Si O O Si Si O Si Si Si O O O O O O O Si O O O O O Si O O O O O O O O O O Si Si Si O Si O O O Si O O O Si Si O O Si Si Si O Si O Si Si O O Si O Si Si O Hf O O O O O O O Hf Hf O O O Hf Hf O Hf O O O Hf Hf O Hf O O O Hf O O O O O O Hf O O O O Hf O O Hf O Hf Hf O O O O Hf O Hf O O O O O Hf O Hf Hf O Hf Hf O Hf O Hf O O O O Ca Li O O O Ca Ca O Li O Ca Ca Ca", "tags": "100100010010101110101101110110001101111000110010000000101110111110110000222121121221112121122211111112121211212221111122122112111222221221222122111111111111111", "positions_angstrom": [[0.614, 2.619, 9.377], [7.977, 2.748, 6.794], [0.426, 9.484, 7.376], [1.928, 0.826, 10.68], [2.584, 2.646, 5.666], [4.185, 0.449, 6.127], [9.515, 9.741, 5.189], [1.456, 5.608, 9.692], [2.039, 4.202, 7.692], [7.746, 1.691, 7.989], [10.452, 9.727, 14.841], [6.371, 1.012, 7.532], [1.939, 1.798, 9.286], [0.568, 9.525, 5.75], [7.134, 7.989, 9.843], [5.306, 5.102, 9.642], [1.573, 6.486, 11.059], [9.56, 9.828, 8.164], [6.661, 10.371, 9.958], [1.297, 8.131, 5.252], [1.177, 8.034, 10.735], [3.365, 2.571, 9.557], [8.597, 4.931, 5.552], [9.196, 7.957, 11.565], [7.49, 2.207, 9.548], [1.738, 1.624, 12.108], [0.085, 3.268, 6.164], [8.534, 5.88, 10.173], [5.562, 6.317, 10.675], [8.351, 9.051, 7.408], [9.152, 0.88, 7.994], [5.559, 10.349, 6.785], [3.054, 2.647, 12.203], [0.589, 5.693, 12.013], [2.138, 6.81, 7.428], [0.116, 9.884, 12.275], [9.805, 9.64, 9.725], [5.258, 1.544, 11.254], [0.326, 2.352, 12.327], [9.245, 4.48, 8.136], [2.243, 1.184, 7.818], [7.773, 6.522, 7.503], [10.354, 8.888, 11.009], [4.552, 7.309, 11.513], [9.147, 3.828, 6.628], [1.614, 5.299, 5.369], [4.138, 2.662, 10.954], [8.038, 7.598, 5.166], [1.598, 0.23, 5.416], [6.657, 4.666, 8.763], [1.607, 3.85, 6.174], [4.051, 5.562, 8.686], [10.165, 6.702, 6.532], [6.602, 9.758, 5.645], [6.798, 1.267, 10.731], [1.216, 6.734, 6.093], [2.008, 0.585, 13.416], [7.31, 6.744, 12.495], [5.887, 9.037, 9.53], [2.69, 1.112, 6.249], [7.862, 7.141, 11.076], [3.129, 6.555, 11.391], [9.136, 0.012, 15.462], [4.691, 8.662, 10.582], [1.028, 9.784, 13.637], [8.066, 5.465, 8.684], [4.994, 3.995, 10.767], [7.638, 1.251, 12.074], [8.619, 6.443, 6.13], [5.19, 9.317, 8.017], [2.451, 5.576, 8.44], [8.099, 9.102, 5.796], [5.636, 4.088, 21.016], [4.167, 7.588, 22.404], [2.871, 2.342, 22.778], [4.973, 9.147, 15.323], [5.313, 9.338, 22.829], [6.949, 5.859, 19.18], [10.06, 5.805, 15.68], [8.166, 4.09, 20.826], [6.94, 0.89, 17.032], [6.753, 5.838, 21.307], [1.502, 2.341, 21.304], [1.66, 2.3, 19.148], [6.782, 4.096, 17.207], [4.198, 5.776, 18.918], [1.504, 9.34, 21.301], [0.488, 6.175, 17.287], [0.064, 2.338, 22.83], [3.008, 0.667, 18.742], [4.859, 8.001, 17.958], [2.872, 9.343, 22.776], [2.87, 5.844, 22.777], [4.166, 0.588, 22.406], [8.118, 4.104, 18.725], [7.774, 9.586, 15.353], [2.962, 4.143, 18.677], [5.088, 6.295, 15.548], [1.705, 5.944, 19.18], [2.445, 5.805, 14.352], [6.062, 9.358, 16.982], [2.917, 7.59, 20.819], [2.17, 9.329, 19.18], [5.311, 5.838, 22.829], [1.049, 2.562, 15.323], [8.121, 5.841, 22.783], [6.946, 2.313, 19.186], [5.462, 2.415, 17.275], [0.386, 4.091, 21.017], [7.42, 9.399, 18.888], [0.388, 7.59, 21.016], [0.065, 9.34, 22.829], [9.417, 7.59, 22.409], [1.969, 0.75, 17.067], [9.398, 2.58, 18.331], [5.58, 5.875, 17.445], [9.417, 5.565, 18.511], [3.515, 7.298, 14.828], [4.165, 4.087, 22.407], [8.167, 0.59, 20.824], [7.133, 7.403, 16.991], [8.123, 2.342, 22.784], [8.168, 7.589, 20.825], [0.632, 2.226, 17.167], [4.223, 4.151, 17.01], [6.754, 2.34, 21.309], [4.587, 0.214, 17.583], [9.592, 0.462, 16.987], [4.87, 2.018, 15.377], [2.916, 0.59, 20.82], [5.638, 0.59, 21.017], [9.419, 0.588, 22.408], [0.388, 0.59, 21.013], [1.502, 5.841, 21.303], [3.046, 7.543, 18.679], [5.313, 2.339, 22.834], [6.754, 9.339, 21.306], [8.229, 0.824, 18.551], [5.64, 7.589, 21.016], [9.416, 4.089, 22.41], [8.122, 9.342, 22.782], [8.361, 7.456, 18.606], [2.914, 4.09, 20.822], [0.064, 5.84, 22.831], [1.46, 4.169, 17.306], [10.064, 7.915, 17.852], [2.923, 3.814, 15.112], [9.362, 1.059, 12.562], [1.976, 8.535, 13.935], [4.174, 2.423, 18.835], [8.898, 1.313, 14.523], [6.69, 1.068, 14.167], [6.732, 7.492, 14.427], [4.719, 7.581, 13.088], [10.244, 2.636, 14.137], [2.342, 7.239, 16.78], [10.211, 3.999, 10.666], [0.364, 6.674, 13.943], [3.407, 0.314, 15.419]]}, "structure_after_r2SCAN": {"cell_angstrom": [10.5, 10.5, 28.0], "elements": "O O O O O O O O O Si O O Si Si O Si Si Si O O O O O O O Si O O O O O Si O O O O O O O O O O Si Si Si O Si O O O Si O O O Si Si O O Si Si Si O Si O Si Si O O Si O Si Si O Hf O O O O O O O Hf Hf O O O Hf Hf O Hf O O O Hf Hf O Hf O O O Hf O O O O O O Hf O O O O Hf O O Hf O Hf Hf O O O O Hf O Hf O O O O O Hf O Hf Hf O Hf Hf O Hf O Hf O O O O Ca Li O O O Ca Ca O Li O Ca Ca Ca", "tags": "100100010010101110101101110110001101111000110010000000101110111110110000222121121221112121122211111112121211212221111122122112111222221221222122111111111111111", "positions_angstrom": [[0.629, 2.658, 9.348], [7.977, 2.748, 6.794], [0.426, 9.484, 7.376], [1.974, 0.907, 10.669], [2.584, 2.646, 5.666], [4.185, 0.449, 6.127], [9.515, 9.741, 5.189], [1.458, 5.635, 9.689], [2.039, 4.202, 7.692], [7.746, 1.691, 7.989], [10.59, 9.942, 14.846], [6.371, 1.012, 7.532], [1.96, 1.85, 9.263], [0.568, 9.525, 5.75], [7.152, 8.03, 9.857], [5.316, 5.138, 9.635], [1.598, 6.5, 11.061], [9.56, 9.828, 8.164], [6.672, 10.395, 9.954], [1.297, 8.131, 5.252], [1.179, 8.049, 10.779], [3.385, 2.641, 9.512], [8.597, 4.931, 5.552], [9.203, 8.005, 11.592], [7.488, 2.228, 9.533], [1.768, 1.753, 12.063], [0.085, 3.268, 6.164], [8.548, 5.916, 10.159], [5.567, 6.369, 10.645], [8.351, 9.051, 7.408], [9.152, 0.88, 7.994], [5.559, 10.349, 6.785], [3.073, 2.777, 12.148], [0.623, 5.692, 12.012], [2.138, 6.81, 7.428], [0.143, 9.964, 12.259], [9.822, 9.64, 9.721], [5.246, 1.573, 11.203], [0.348, 2.464, 12.244], [9.245, 4.48, 8.136], [2.243, 1.184, 7.818], [7.773, 6.522, 7.503], [10.367, 8.928, 11.027], [4.56, 7.373, 11.472], [9.147, 3.828, 6.628], [1.614, 5.299, 5.369], [4.16, 2.721, 10.911], [8.038, 7.598, 5.166], [1.598, 0.23, 5.416], [6.657, 4.666, 8.763], [1.607, 3.85, 6.174], [4.051, 5.562, 8.686], [10.165, 6.702, 6.532], [6.602, 9.758, 5.645], [6.796, 1.297, 10.719], [1.216, 6.734, 6.093], [2.048, 0.752, 13.376], [7.328, 6.744, 12.485], [5.899, 9.064, 9.52], [2.69, 1.112, 6.249], [7.882, 7.171, 11.078], [3.154, 6.58, 11.389], [9.303, 0.283, 15.429], [4.668, 8.704, 10.522], [1.097, 9.94, 13.596], [8.066, 5.465, 8.684], [5.037, 4.039, 10.773], [7.639, 1.301, 12.059], [8.619, 6.443, 6.13], [5.19, 9.317, 8.017], [2.451, 5.576, 8.44], [8.099, 9.102, 5.796], [5.837, 4.476, 20.91], [4.368, 7.977, 22.297], [3.072, 2.73, 22.672], [5.201, 9.53, 15.182], [5.514, 9.726, 22.723], [7.12, 6.227, 19.082], [10.154, 6.144, 15.648], [8.367, 4.478, 20.72], [7.118, 1.273, 16.9], [6.954, 6.226, 21.2], [1.703, 2.73, 21.197], [1.831, 2.679, 19.045], [6.951, 4.461, 17.105], [4.364, 6.147, 18.828], [1.704, 9.728, 21.195], [0.639, 6.545, 17.21], [0.265, 2.726, 22.724], [3.183, 1.048, 18.631], [5.015, 8.359, 17.84], [3.073, 9.731, 22.67], [3.071, 6.233, 22.671], [4.367, 0.977, 22.3], [8.292, 4.48, 18.62], [7.946, 9.86, 15.358], [3.129, 4.512, 18.57], [5.229, 6.646, 15.484], [1.878, 6.325, 19.072], [2.571, 6.041, 14.31], [6.242, 9.698, 16.889], [3.117, 7.978, 20.712], [2.349, 9.713, 19.067], [5.512, 6.226, 22.722], [1.134, 2.936, 15.198], [8.322, 6.23, 22.676], [7.12, 2.698, 19.079], [5.624, 2.783, 17.183], [0.587, 4.479, 20.91], [7.592, 9.776, 18.767], [0.588, 7.979, 20.91], [0.266, 9.728, 22.723], [9.618, 7.978, 22.302], [2.18, 1.185, 16.935], [9.554, 2.964, 18.193], [5.751, 6.23, 17.367], [9.595, 5.943, 18.445], [3.604, 7.545, 14.77], [4.366, 4.476, 22.3], [8.368, 0.978, 20.718], [7.292, 7.734, 16.9], [8.324, 2.73, 22.677], [8.369, 7.977, 20.718], [0.787, 2.611, 17.052], [4.389, 4.506, 16.918], [6.955, 2.729, 21.202], [4.774, 0.566, 17.501], [9.774, 0.799, 16.923], [4.995, 2.352, 15.299], [3.117, 0.979, 20.714], [5.839, 0.979, 20.91], [9.62, 0.977, 22.301], [0.589, 0.978, 20.906], [1.702, 6.23, 21.196], [3.22, 7.918, 18.583], [5.514, 2.727, 22.727], [6.955, 9.728, 21.2], [8.388, 1.21, 18.435], [5.841, 7.977, 20.909], [9.617, 4.478, 22.304], [8.323, 9.731, 22.675], [8.533, 7.825, 18.507], [3.115, 4.479, 20.716], [0.264, 6.229, 22.725], [1.628, 4.535, 17.198], [10.225, 8.295, 17.75], [3.101, 4.06, 15.017], [9.398, 1.184, 12.491], [2.053, 8.694, 13.837], [4.351, 2.795, 18.746], [9.04, 1.536, 14.44], [6.807, 1.27, 14.186], [6.838, 7.778, 14.335], [4.771, 7.742, 13.017], [10.316, 2.873, 14.024], [2.494, 7.602, 16.685], [10.215, 4.05, 10.616], [0.472, 6.82, 13.862], [3.573, 0.616, 15.312]]}, "run_times": ["melt and quench of 2 cells with the learned potential PET-MAD, 64 runs (159 atoms): 1,928 to 5,851 s each on 4 vCPUs (AMD EPYC, Intel Xeon).", "r²SCAN relaxation, 124 runs (159 atoms): 124 to 1,254 s each on 16 vCPUs (AMD EPYC, Intel Xeon).", "HSE06 single point, 4 runs (159 atoms): 362 to 1,818 s each on 16 vCPUs (AMD EPYC, Intel Xeon)."]}